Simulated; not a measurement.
{"formula": "Ba2InBiP", "space_group": "P2_1/m", "property": "electric field gradients and quadrupole couplings", "method": {"name": "r²SCAN+rVV10", "program": "dft", "known_error": "In our tests on 74 crystals, 83 quadrupole couplings of various elements lay typically 10% from the measured ones, and within 25% four times in five, though small ones can be far off."}, "notes": ["The gradients are for atoms at rest. Vzz is the tensor's principal value of largest size. A coupling is the size of eQVzz/h, for the isotope's tabulated quadrupole moment Q (Stone, IAEA, INDC(NDS)-0833, 2021, and for Bi arXiv:2503.19488). A site's number counts its element's sites in the structure's order. The gradients are calculated with harder PAW data than usual, which can change the gradients at elements other than Bi by about a tenth.", "Spin–orbit coupling is left out, which can move the gradients at and beside In and Bi. In our tests it moved some heavy elements' by next to nothing, and Bi's in Bi₂Se₃ by over half."], "caution": "Some of these results are doubtful; see the notes after them.", "structure": {"cell": {"a": 7.971, "b": 4.703, "c": 10.47, "beta": 107.73}, "sites": [["Ba", "2e", 0.2094, 0.25, 0.389], ["Ba", "2e", 0.2253, 0.25, 0.9779], ["In", "2e", 0.5086, 0.25, 0.7754], ["Bi", "2e", 0.7119, 0.25, 0.3186], ["P", "2e", 0.833, 0.25, 0.8192]], "relaxed_in": "r²SCAN+rVV10", "starting_structure": "a calculated one from the Alexandria database"}, "values": {"sites": {"Ba1": {"Vzz_1e21_V_per_m2": 11.7, "asymmetry": 0.12, "isotope": "137Ba", "quadrupole_coupling_size_MHz": 66.6, "highest_NQR_line_MHz": 33.4}, "Ba2": {"Vzz_1e21_V_per_m2": -3.41, "asymmetry": 0.77, "isotope": "137Ba", "quadrupole_coupling_size_MHz": 19.5, "highest_NQR_line_MHz": 10.7}, "In": {"Vzz_1e21_V_per_m2": -10.7, "asymmetry": 0.21, "isotope": "115In", "quadrupole_coupling_size_MHz": 199, "highest_NQR_line_MHz": 33.1}, "Bi": {"Vzz_1e21_V_per_m2": -41.0, "asymmetry": 0.48, "Vzz_axis": "at 84° to its shortest bond (to In)", "isotope": "209Bi", "quadrupole_coupling_size_MHz": 418, "highest_NQR_line_MHz": 68.4}, "P": {"Vzz_1e21_V_per_m2": 6.08, "asymmetry": 0.44}}}, "ground_state": {"method": "r²SCAN+rVV10", "program": "dft", "energy_above_hull_meV_per_atom": 83, "magnetic_order": "none"}, "notes_on_the_results": {"notes": ["By Löwdin's projections, Bi's p orbital along the axis of Vzz holds 1.36 electrons, and the two across it 1.12 each on average. These counts move charge from anions to cations, so they compare only between sites with like neighbours, and to about 0.03 electron. In our tests such counts followed large changes of a gradient, but not always those of about 10%.", "At Ba1, Ba2, In and P, a coarser mesh of k-points may change the gradient by up to a quarter, or by 0.04 × 10²¹ V/m² where it is small."]}, "run_times": {"this_property": ["r²SCAN+rVV10 single point with electric field gradients, 2 runs (10 atoms, 800 eV cutoff): 60 s (528 k-points) and 2.3 min (1,080 k-points) on 16 vCPUs (AMD EPYC).", "r²SCAN+rVV10 single point (10 atoms, 240 k-points): 20 s on 16 vCPUs (AMD EPYC).", "Together these used 58 vCPU-minutes."]}}